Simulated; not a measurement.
{"formula": "Li4Sr2PbSn", "space_group": "Pmm2", "property": "plasma frequency and Fermi velocity", "method": {"name": "r²SCAN", "program": "The DFT code and BoltzTraP2 26.3.1", "known_error": "In our tests on 28 metals, its plasma frequencies missed the measured ones by 13% in the median and were mostly too high, most of all in the magnets Fe and FeSn, at 1.7 and 2.6 times the measured."}, "notes": ["BoltzTraP2 interpolated the bands from 1120 irreducible k-points. The sums over the Fermi surface are at 300 K, without spin–orbit coupling. The plasma frequency is Drude's, unscreened. All electrons are taken to have one mean free path λ, which isn't calculated. Correlations that make electrons heavier are left out."], "caution": "Some of these results are doubtful; see the notes after them.", "structure": {"cell": {"a": 4.921, "b": 6.739, "c": 6.382}, "sites": [["Li", "2g", 0, 0.209, 0], ["Li", "2h", 0.5, 0.2881, 0.2128], ["Sr", "1a", 0, 0, 0.5054], ["Sr", "1d", 0.5, 0.5, 0.7124], ["Pb", "1b", 0, 0.5, 0.3285], ["Sn", "1c", 0.5, 0, 0.8877]], "relaxed_in": "r²SCAN", "starting_structure": "a calculated one from the Open Quantum Materials Database"}, "values": {"plasma_frequency_eV": 0.92, "rms_fermi_velocity_1e5_m_per_s": 3.15, "resistivity_times_mean_free_path_1e-16_ohm_m2": 191, "lowest_plasma_frequency_eV": 0.75, "highest_plasma_frequency_eV": 1.15, "resistivity_times_mean_free_path_along_best_axis_1e-16_ohm_m2": 128, "resistivity_times_mean_free_path_along_worst_axis_1e-16_ohm_m2": 276}, "ground_state": {"method": "r²SCAN", "program": "dft", "energy_above_hull_meV_per_atom": 0, "magnetic_order": "none"}, "notes_on_the_results": {"notes": ["The plasma frequency is 1.15 eV along a, 0.83 along c and 0.75 along b, with a root mean square of 0.92. On their own k-mesh, these sums have 0.087 states per eV and atom at the Fermi level.", "The resistivity times λ is 128 × 10⁻¹⁶ Ω m² along a, 234 along c and 276 along b, with a harmonic mean of 191.", "In this method it has few carriers, whose number rests on a slight overlap of the bands, so these figures are only rough."]}, "run_times": {"this_property": ["r²SCAN single point with band energies (8 atoms, 210 k-points, bands at 72 k-points): 38 s on 4 vCPUs (Intel Xeon).", "r²SCAN single point with band energies, 6 runs (8 atoms, 210 k-points): from 14 s (bands at 176 k-points) to 32 s (bands at 1,120 k-points) on 16 vCPUs (Intel Xeon), summing to 1.9 min.", "BoltzTraP2, band interpolation and Boltzmann transport, 4 runs (8 atoms, 3 bands): from 5 s (72 irreducible k-points) to 9 s (1,120 irreducible k-points) on 4 vCPUs (Intel Xeon), summing to 24 s.", "Together these used 35 vCPU-minutes."]}}